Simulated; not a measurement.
{"formula": "La2CoZnSb", "space_group": "P4/mmm", "property": "relaxed structure and formation energy", "method": {"name": "r²SCAN+rVV10", "program": "dft"}, "notes": ["A learned potential took the relaxation's first steps, and DFT finished it. No distortion of lower symmetry was looked for, except any that an order of spins or orbitals brings, so the crystal may be unstable against one.", "The values with spin–orbit coupling rest on a further run, with no atom moved. All the others leave it out.", "The hull is built from a list of measured and predicted phases of these elements, in the same method. Most of those were relaxed by a learned potential and then loosely by DFT, which in a few left the potential's cell as it was.", "In our tests the cohesive energies of 22 transition metals missed by 0.4 eV per atom on average, and a compound carries its elements' errors in proportion.", "The states at the Fermi level are averaged over about 0.1 eV.", "Our list of phases has no other structure of this formula, so none was compared.", "r²SCAN puts the magnetic metals Cr, Fe and Co too low in energy beside many of their compounds, so one that has been made can seem unstable, most of all where that element is among its competing phases. In our tests, the formation energies of CoSb, Co₂P, Zr₂Co, HfCo₂, FeGe, FeSi and Cr₃Si lay about 0.1 to 0.2 eV per atom above measured ones, but those of Pt's alloys with Cr or Fe (CrPt₃, FePt, FePt₃ and Fe₃Pt) lay about as far below."], "values": {"formation_energy_eV_per_atom": -0.6, "energy_above_hull_meV_per_atom": 150, "cohesive_energy_eV_per_atom": 4.19, "band_gap_eV": 0.0, "states_at_fermi_level_per_eV_per_atom": 0.32, "unenhanced_sommerfeld_coefficient_mJ_per_K2_per_mol_of_atoms": 0.75, "density_g_per_cm3": 6.97, "volume_Å3_per_atom": 24.96, "magnetic_order": "none", "formation_energy_with_spin_orbit_eV_per_atom": -0.6, "band_gap_with_spin_orbit_eV": 0.0, "states_at_fermi_level_with_spin_orbit_per_eV_per_atom": 0.32, "dimensions_of_bonding": 3, "is_polar": false, "nearest_neighbours_Å": {"Co–Zn": 2.32, "La–Co": 2.59, "La–Sb": 3.48}, "neighbours": {"La": "2 Co at 2.59 Å (180° apart), 4 Zn at 3.48 Å, 4 Sb at 3.48 Å and 4 La at 3.67 Å", "Co": "2 Zn at 2.32 Å (180° apart) and 4 La at 2.59 Å", "Zn": "2 Co at 2.32 Å (180° apart)", "Sb": "8 La at 3.48 Å"}, "shortest_distances_of_other_pairs_Å": {"Zn–Sb": 3.67}, "lowest_mixture_of_other_formulas": [{"formula": "La4Sb3", "space_group": "I-43d", "share_of_atoms": 0.35, "formation_energy_eV_per_atom": -1.338, "structure_is_from": "the Materials Project"}, {"formula": "LaZn2", "space_group": "Imma", "share_of_atoms": 0.3, "formation_energy_eV_per_atom": -0.393, "structure_is_from": "the Materials Project"}, {"formula": "Co", "share_of_atoms": 0.2}, {"formula": "La2Sb", "space_group": "I4/mmm", "share_of_atoms": 0.15, "formation_energy_eV_per_atom": -1.091, "structure_is_from": "the Materials Project"}], "energy_above_that_mixture_meV_per_atom": 150}, "structure": {"cell": {"a": 5.189, "c": 4.635}, "sites": [["La", "2e", 0, 0.5, 0.5], ["Co", "1b", 0, 0, 0.5], ["Zn", "1a", 0, 0, 0], ["Sb", "1c", 0.5, 0.5, 0]], "relaxed_in": "r²SCAN+rVV10", "before_relaxation": {"source": "a calculated one from the Alexandria database", "space_group": "P4/mmm", "cell": {"a": 5.246, "c": 4.686}, "sites": [["La", "2e", 0, 0.5, 0.5], ["Co", "1b", 0, 0, 0.5], ["Zn", "1a", 0, 0, 0], ["Sb", "1c", 0.5, 0.5, 0]]}}, "notes_on_the_results": {"notes": ["The formation energy is relative to double hcp La, ferromagnetic fcc Co (lower in r²SCAN+rVV10 than its usual form), hcp Zn and rhombohedral Sb.", "No lower state came from starting with parallel spins."], "on_the_method": {"known_error": "On compounds with a large volume per atom in our tests, it missed measured formation enthalpies by 0.06 eV per atom and volumes by 1.7% on average. Its competing phases and elements may have used any of our builds. Put on one zero, their energies agreed within 0.13 meV per atom in nine of ten, but about one magnetic run in fifty ended in another state."}}, "run_times": {"relaxation_and_ground_state": ["The learned potential PET-OMat, first guess at the structure, which DFT may not use (5 atoms): 8 s on 4 vCPUs (AMD EPYC).", "r²SCAN+rVV10 single point, 5 runs (5 atoms): from 9 s (250 k-points, light settings) to 17 s (686 k-points) on 4 vCPUs (Intel Xeon), summing to 67 s.", "r²SCAN+rVV10 relaxation (5 atoms, 288 k-points, 5 steps): 20 s on 4 vCPUs (Intel Xeon).", "r²SCAN+rVV10 relaxation (5 atoms, 686 k-points, 4 steps): 18 s on 16 vCPUs (Intel Xeon).", "r²SCAN+rVV10 single point with band energies (5 atoms, 360 k-points, bands at 183 k-points): 24 s on 4 vCPUs (Intel Xeon).", "r²SCAN+rVV10 single point with density of states (5 atoms, 224 k-points, 1,792-point k-mesh for the density of states): 12 s on 4 vCPUs (Intel Xeon).", "r²SCAN+rVV10+SOC single point with density of states (5 atoms, 224 k-points, 1,792-point k-mesh for the density of states): 10 s on 16 vCPUs (AMD EPYC).", "Together these used 16 vCPU-minutes."]}}